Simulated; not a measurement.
{"material": "amorphous Sr₀.₇Tb₀.₃O₁.₁₅ on 4H-SiC", "family": "amorphous insulators on GaN and silicon carbide", "design": {"channel": "4H-SiC", "host": "Sr", "guest": "Tb", "share": 0.3, "nitrogen": 0}, "what": "band alignment of amorphous Sr₀.₇Tb₀.₃O₁.₁₅ on 4H-SiC(0001)", "method": "The line-up is the mean of 10 stacks in r²SCAN, and the insulator's edges are the median of 6 vibrating cells in dielectric-dependent PBE0. All were quenched with the learned potential PET-MAD. The channel's edges are HSE06's, with spin–orbit coupling. The code is our DFT code, but for the channel's lattice and spin–orbit shift and the permittivity, which are VASP's. The interfaces are abrupt, with no interlayer. A stack has a gap if r²SCAN gives it over 0.3 eV at its one k-point. The others are averaged in, and the barriers are unsound if they are the majority. The optical permittivity is from r²SCAN in VASP.", "check_against_measurements": {"summary": "Barriers for holes were compared with 18 photoemission values from three groups, mostly of simple oxides on GaN. A change of insulator within one group's values was 0.63 eV off, against 1.03 eV for predicting no change, but among the metal oxides alone it was hardly better than predicting no change. Barriers for electrons failed the same check (1.6 eV off, no better than no change), and oxynitrides, the interface's own dipole and the other properties are unchecked.", "properties": {"barrier for holes": {"bar": "missed, with an error in a change of 0.63 eV, where 0.5 was allowed and predicting no change gives 1.03", "least_change_taken_as_resolved": "0.65 eV"}}, "failed": {"barrier for electrons": "an error in a change of 1.63 eV, against a bar of 0.50 and 1.60 for predicting no change"}}, "known_limit": "Against 12 measured cases on GaN and SiC, ten of this method's conduction edges were within about 0.8 eV, as often high as low. MgO's was about 3 eV too low, and that of an oxide of Al and Ti 1.5 eV too high. So a change in the barrier for electrons between insulators was no better than predicting none. Where our DFT code holds a lanthanide's 4f shell in the core, it uses pslibrary's PAW files with an added f projector. That projector was set by agreement with VASP, so a repeat in VASP isn't wholly independent.", "caveats": ["The learned potential treated Tb as Y. DFT has Tb with its 4f shell in the core, so the edges leave out any 4f levels.", "By our own rule, a cell is partly crystallised if its cations' strongest Bragg peak is over half a perfect crystal's. Glassy ones have 0.15 to 0.4 of it, and some lie between.", "The hybrid's gaps of these glasses can miss those of real films by about 2 eV either way. Silica's is 9.9 eV against a measured 8.9 (Afanas'ev and Stesmans, 2000), and MgO's barriers on GaN are 2.3 eV for holes and 0.1 for electrons, against a measured 1.2 and 2.8 (Supardan and colleagues, 2019)."], "percent_of_stacks_with_a_gap": 100.0, "channel_gap_ev": 3.137, "values": {"electron_barrier_ev": -0.377, "hole_barrier_ev": 1.896, "insulator_gap_ev": 4.656}, "standard_errors_of_sampling": {"electron_barrier_ev": 0.233, "hole_barrier_ev": 0.22, "insulator_gap_ev": 0.078}, "partly_crystallised_but_counted_with_the_rest": {"stacks": "0 of 10", "cells_of_the_glass": "0 of 6"}, "definitions": "The barrier for holes is the channel's valence edge less the insulator's, and that for electrons is the insulator's conduction edge less the channel's. By our own rule, the glass's valence edge passes over one filled level for every 20 anions, which in oxides usually puts it 0.2 to 0.7 eV under the highest, and with nitrogen can put it further. Its conduction edge passes over up to as many empty levels that are spread over fewer than ten atoms.", "run_times": ["r²SCAN and HSE06 on the channel's crystal in our DFT code (8 atoms): 8 s on 16 vCPUs (Intel Xeon).", "melt, quench and vibrations of the glass with PET-MAD, 6 runs (99 atoms): 1,376 to 3,976 s each on 4 vCPUs (AMD EPYC).", "r²SCAN relaxation of the glass in our DFT code, 6 runs (99 atoms): 229 to 599 s each on 16 vCPUs (Intel Xeon).", "levels of the glass in our DFT code, once with HSE06 and twice with dielectric-dependent PBE0, 6 runs (99 atoms): 344 to 666 s each on 16 vCPUs (Intel Xeon).", "melt and quench of the insulator on the channel with PET-MAD, 10 runs (266 atoms): 1,150 to 1,817 s each on 16 vCPUs (AMD EPYC).", "r²SCAN relaxation of the stack in our DFT code, 10 runs (362 atoms): 271 to 878 s each on 16 vCPUs (Intel Xeon)."]}